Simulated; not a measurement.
{"formula": "ThFe2Si2", "space_group": "I4/mmm", "property": "optical response and colour of a metal", "method": {"name": "r²SCAN", "program": "dft", "known_error": "In our tests on 21 metals, its reflectance near 633 nm missed the measured one by 4 percentage points in the median, but by 19 to 28 in copper, TiN and AuAl₂, and in an earlier test by 38 in VN."}, "notes": ["The spectrum is that of independent particles, without local fields or spin–orbit coupling. The free electrons' damping isn't calculated, but taken as 0.1 eV. The transitions between bands are smeared by 0.1 eV, and their lifetimes, which would smooth peaks and dips, are left out.", "A reflectance is a flat surface's at normal incidence, and the colour is that of its mirror reflection in daylight. They and ε are means over polarisations. The film is free-standing and has that mean ε, and the sunlight is AM1.5G. The sphere is far smaller than the wavelength, and a value for a range is a mean over photon energy.", "These are the figures of the magnetic order that is given, and can change much with that order. The plasma energy and colour can be far off if the moments are false. Its magnetic order, with its orbitals, has less symmetry than the structure, and so adds to any difference between polarisations. Domains, or warmth, would average that part out.", "The lowest plasmon is taken as the first energy at which ε₁ rises through zero with an ε₂ under 2, or under 5 if that zero is sharp. The strongest peak of energy loss can lie far higher. Over 8 eV ε₁ often grazes zero, so the plasmon can be many eV wide, and another zero could have counted. Its energy hasn't been tested against measurement.", "The remaining notes are on the crystal's structure and ground state.", "r²SCAN can give a metal moments that are too large, or that the real one lacks, and can choose the wrong order."], "caution": "The crystal's structure or ground state is in some doubt; see the notes after the results.", "structure": {"cell": {"a": 4.056, "c": 9.99}, "sites": [["Th", "2a", 0, 0, 0], ["Fe", "4d", 0, 0.5, 0.25], ["Si", "4e", 0, 0, 0.3723]], "relaxed_in": "r²SCAN", "starting_structure": "a calculated one from the Materials Project"}, "values": {"unscreened_plasma_energy_of_free_electrons_eV": 2.57, "polarisation_of_plasmon_and_onset": "along c", "lowest_plasmon_eV": 16.47, "interband_onset_eV": null, "reflectance_percent": {"450 nm": 46, "550 nm": 48, "633 nm": 50, "650 nm": 51}, "permittivity_at_633_nm": {"ε1": 1.9, "ε2": 18}, "interband_ε2": {"0.5 eV": 48, "0.75 eV": 40, "1 eV": 32, "1.25 eV": 27, "1.5 eV": 23, "2 eV": 17, "3 eV": 12, "5 eV": 9.3}, "colour_CIELAB": {"L*": 75, "a*": 1, "b*": 3, "C*": 3}, "sunlight_absorbed_by_an_opaque_piece_percent": 47, "daylight_through_a_10_nm_film_percent": 28, "width_of_hyperbolic_range_eV": null, "absorption_of_a_small_sphere_in_water_um2_per_um3": {"400 to 700 nm": 15, "700 to 1350 nm": 5.2}, "mean_interband_ε2_from_800_to_2500_nm": 33}, "ground_state": {"method": "r²SCAN", "program": "dft", "energy_above_hull_meV_per_atom": 0, "magnetic_order": "antiferromagnetic"}, "notes_on_the_results": {"notes": ["The free electrons' plasma energy is 2.57 eV (2.2 across c and 3.2 along c). The plasmon is given for light polarised along c, where the crystal conducts best. That polarisation's ε₁ first rises through zero at 0.67 eV, but with an ε₂ of 45 that is too damped to count as a plasmon. The lowest zero that is sharp, or has little loss, is the plasmon at 16.47 eV.", "Up to 8 eV, the mean ε₂ of the transitions between bands has a local peak of 11 at 5.9 eV. For light polarised along c, the ε₂ of the transitions between bands is already over 1 at 0.3 eV, the lowest energy that is looked at, so no onset is given. A clear window, in which it stays under 1 just above the plasmon, is looked for only where the plasmon lies under 5 eV.", "At 633 nm, by axis, ε is 3.0 + 19i across c and −0.26 + 16i along c. Depending on the polarisation, the reflectance runs from 44 to 55%, a contrast of 11 points.", "The absorption of a small sphere of it in water has no strong, clear peak between 0.5 and 5 eV, but rises to 45 μm² per μm³ by 5 eV. The sphere's plasmon needs ε₁ near −3.5 and a small ε₂.", "From 2.09 eV to 2.85 eV, ε₁ is negative for one polarisation and positive for another, and that is the widest of several such stretches. But to count as hyperbolic it has to be larger in size than ε₂ in both, and no such range is 0.05 eV wide. Within that stretch it comes nearest at 2.44 eV, where ε is 2.3 + 15i across c and 3.6 + 13i along c.", "The order of its spins splits polarisations that the structure makes alike, so its contrast between polarisations and any hyperbolic range may owe something to that order, and aren't given as values.", "The remaining notes are on the crystal's structure and ground state.", "In its magnetic order, a distortion strains the crystal by up to 1.4%, which is averaged out in the structure that is given."]}, "run_times": {"this_property": ["r²SCAN single point with independent-particle optics (10 atoms, 576 k-points, 94 empty bands, spin-polarised): 16 min on 16 vCPUs (AMD EPYC)."]}}